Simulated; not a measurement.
{"fragment": "Ir(hfac)(CO)2", "formula": "IrC7HO4F6", "covered_by": "O*, 8 in the cell, or 5.0 a nm²", "abbreviations": {"hfac": "hexafluoroacetylacetonate, C5HO2F6"}, "face": "Ir(111)", "about": "Part of a network of reactions for the thermal atomic layer deposition of Ir on itself. The slab was cut from the crystal at rev-vdW-DF2's lattice (a = 3.859 Å), and is 11.1 Å thick, with its lowest 67% of atoms held. In rev-vdW-DF2's tests of this slab with Cl, CO and an adatom, a finer k-mesh than the energies' moved an energy of adsorption by up to 0.02 eV (1.0%), a wider cell (where the site was the same) by 0.05 eV (2.3%), and more held layers by 0.06 eV (2.9%), where the percentages are of those energies' mean size.", "method": "Plane-wave PAW DFT in our DFT code. rev-vdW-DF2 made the structures and vibrations, from starts that learned potentials proposed, and r²SCAN+rVV10, optB88-vdW and RPBE are single points on those structures. optB88-vdW is close kin to rev-vdW-DF2, so their agreement shows little. RPBE has no dispersion, so it binds large fragments too weakly, to the slab and to each other. A star marks what is adsorbed. Energies are electronic, with no zero-point energy unless they say so. PET-MAD ran with D3 dispersion. The slab is Ir150, with its lowest 100 atoms held, in a cell of 1.61 nm² by 30 Å, with a dipole correction. Its k-mesh is 2×2 shifted for structures and 3×3 shifted for energies, which are extrapolated from a Gaussian smearing of 0.2 eV. Each energy had a search for lower electronic states. rev-vdW-DF2's also tested for a magnet, and the other methods have spin only where it found one. In a bond or a structure the slab's atoms are marked (s) and the layer's (l), and z is from the slab's highest atom under the layer alone. Atoms count as bonded within 1.22 times the sum of their covalent radii plus 0.1 Å, and hollows of different stacking aren't told apart. Wavenumbers are with the slab held still, so by the reduced mass the stretch of a bond to one of its atoms is too low, by up to about half where that atom is much the lighter. The layer is held still too, so the stretch of a heavy atom's bond to one of its light atoms can be several times too low. The layer's copies are spectators, and whatever the equation names is added to them. Every structure has that same count, which stay whole on the slab but are arranged anew, and its energy is taken against the layer alone, as its own search arranged it, which needn't be the lowest way. What is added can squeeze the spectators into the rest of a small cell, which can cost more than on a wide face at this coverage. Only a metal atom that is added, bare or in a complex, may bond to spectators, and not if one of its ligands is their like. Any other bond to one counts as another species, and so as another step. Whether such a layer would form, or last at a process's temperature, isn't tested here.", "the_layer_alone_in_rev-vdW-DF2": {"copies_by_their_bonds": {"O to 3 Ir": 8}}, "known_errors": ["Against 9 binding energies of H, O and small molecules on Ru, Rh and Ir, derived from measurements, the mean absolute error was 0.33 eV (29% of the mean size) in rev-vdW-DF2, 0.49 (43%) in r²SCAN+rVV10, 0.33 (29%) in optB88-vdW and 0.29 (25%) in RPBE. In rev-vdW-DF2, all of them were too strong. RPBE's error is mostly that of NH₃ and two alkanes, which it binds too weakly or not at all. In rev-vdW-DF2, 7 differences between them of over 0.2 eV (0.61 on average) were 25% off, and 100% had the right sign. So rev-vdW-DF2 missed our pass mark (0.2 eV and 25%, with differences under 50% off and 85% right in sign). Trends between faces are barely tested. No measured case had a halogen, a precursor or a large ligand, or was on Mo or a compound.", "In all 26 whole reactions that were checked against tabulated enthalpies (of metal halides, carbonyls and RuO₄), all four methods put the way from the gaseous precursor to the film too far uphill, by a mean 1.6 to 1.9 eV a molecule (47% to 57% of the mean size). Their spread doesn't show this error, and how it's shared among the steps is unknown.", "That check is of clean faces. Among spectators only two values were checked, water's binding among O on Ru and CO's barrier to burning among O on Rh (with 0.44 of a layer, against the measured 0.5), and the mean absolute error was 0.18 eV (20% of the mean size) in rev-vdW-DF2, 0.33 (37%) in r²SCAN+rVV10, 0.18 (21%) in optB88-vdW and 0.27 (30%) in RPBE. These are too few for a pass.", "A lower arrangement may exist. A fragment that is no step's reactant has seldom had such a start.", "Of 161 random states and tops on covered faces, a search twice as long from another seed found one lower by over 0.1 eV for 29 (18%), by 1.12 eV at most, and only a higher one for 25. It found one for 1 of the 2 that had none.", "In 14 random cases with no spin in the narrower cells, VASP's r²SCAN+rVV10 gave the saddles' heights over their two ends within 0.008 eV of this program's on average (1.0% of their mean size), and 0.04 eV at worst."], "search": "The learned potential PET-MAD relaxed 56 starts, and then 32 changes to the lowest. The starts brought the free molecule down onto the layer or into a hole in it, or took its poses from the clean face, so a lower form may lie behind a barrier. Another learned potential relaxed the lowest again. DFT relaxed 6 of the proposed structures. The given state is from one that was taken from the path of a step.", "reaction": "Ir(hfac)(CO)2(g) → Ir(hfac)(CO)2*", "its_energy_eV": {"covered": {"rev-vdW-DF2": -2.4, "r²SCAN+rVV10": -3.07, "optB88-vdW": -2.49, "RPBE": -0.18, "range": "2.89 eV, 142% of their mean size (0.67 eV without RPBE)", "signs": "agree"}, "clean": {"rev-vdW-DF2": -2.85, "r²SCAN+rVV10": -3.62, "optB88-vdW": -2.84, "RPBE": -0.07}}, "rise_from_the_clean_face_eV": {"rev-vdW-DF2": 0.45, "r²SCAN+rVV10": 0.55, "optB88-vdW": 0.35, "RPBE": -0.11, "range": "0.66 eV, 181% of their mean size (0.20 eV without RPBE)", "signs": "differ, but only by RPBE's"}, "entrance": "PET-MAD pressed the molecule through the layer onto the slab and lifted it off in several ways, and DFT relaxed only the highest point of the lowest one or two, with the height of its centre held and springs that keep its bonds from stretching far, which can raise it. A point whose layer then moved by over 0.8 Å is passed over, so the easiest way in may be lower. It lay 3.4 Å from the slab, and at -0.57 eV against the free molecule in rev-vdW-DF2. So no clear barrier over the gas was seen, but the potential may hide one further in.", "in_rev-vdW-DF2": {"bonded": "Ir to 3 Ir; C to 1 Ir (×2)", "bonded_on_the_clean_face": "Ir to 3 Ir; C to 1 Ir (×4)", "bonds_to_the_slab_Å": {"Ir1–Ir(s)": [2.59, 2.71, 2.73], "C2–Ir(s)": [1.97], "C4–Ir(s)": [1.97]}, "own_bonds_Å": {"Ir1–C2": 2.06, "C2–O3": 1.18, "Ir1–C4": 2.05, "C4–O5": 1.18, "Ir1–O6": 2.05, "O6–C7": 1.28, "C7–C8": 1.4, "C8–C10": 1.39, "Ir1–O11": 2.05, "C10–O11": 1.28, "C10–C12": 1.54, "C12–F13": 1.34, "C12–F14": 1.36, "C12–F15": 1.35, "C7–C16": 1.55, "C16–F17": 1.35, "C16–F18": 1.34, "C16–F19": 1.35}, "bader_charge_e": -0.17, "bader_charges_e": {"Ir1": 0.74, "C2": 0.83, "O3": -1.04, "C4": 0.84, "O5": -1.04, "O6": -1.04, "C7": 0.78, "C8": 0.02, "C10": 0.78, "O11": -1.04, "C12": 1.8, "F13": -0.62, "F14": -0.61, "F15": -0.62, "C16": 1.8, "F17": -0.62, "F18": -0.61, "F19": -0.62}, "work_function_eV": {"the_layer_alone": 6.11, "with_it": 5.85}, "wavenumbers_cm-1": "19 30 33 39 49 60 70 76 89 91 102 119 133 159 173 205 229 237 241 245 261 312 346 392 412 430 435 474 488 488 499 500 510 521 582 585 665 689 721 738 801 820 931 1070 1087 1095 1123 1154 1159 1203 1282 1410 1530 1547 1828 1845 3144", "to_the_nearest_spectators_Å": ["O3–O(l) 2.89", "O5–O(l) 2.92", "F13–O(l) 3.05"], "structure_Å": "Ir1 0.00 0.00 2.12; C2 1.97 0.62 2.05; O3 2.69 0.78 2.97; C4 0.60 -1.96 2.02; O5 0.91 -2.65 2.92; O6 -0.34 1.78 3.08; C7 -1.40 2.07 3.73; C8 -2.49 1.24 4.03; H9 -3.32 1.66 4.59; C10 -2.53 -0.11 3.68; O11 -1.67 -0.78 3.01; C12 -3.69 -0.98 4.21; F13 -3.96 -1.99 3.38; F14 -3.33 -1.49 5.41; F15 -4.81 -0.25 4.39; C16 -1.45 3.53 4.21; F17 -2.05 4.29 3.27; F18 -0.22 4.02 4.43; F19 -2.16 3.65 5.35; Ir(s) 1.71 0.66 0.09; Ir(s) 0.33 -1.76 0.08; Ir(s) -1.04 0.63 -0.17; O(l) 4.47 2.24 1.22; O(l) 0.37 -4.96 1.22; O(l) -5.16 -0.21 1.22"}, "run_times": ["a search for a fragment's layers with the learned potential PET-MAD (179 atoms): 2,130 s on 16 vCPUs (AMD EPYC).", "anneals by molecular dynamics, and relaxations with a learned potential, and not DFT (158 atoms): 141 s on one shared H100.", "relaxations with a learned potential, and not DFT, 2 runs (158 to 177 atoms): 1 to 2 s each on one shared H100.", "rev-vdW-DF2 relaxation of a slab in our DFT code, 10 runs (158 to 177 atoms): 162 to 3,404 s each on 16 vCPUs (AMD EPYC, Intel Xeon).", "a run of our DFT code that needed more memory, 5 runs (158 to 177 atoms): 204 to 1,288 s each on 16 vCPUs (AMD EPYC, Intel Xeon).", "rev-vdW-DF2 single point on a slab in our DFT code, with a search for lower electronic states, 5 runs (158 to 177 atoms): 683 to 1,532 s each on 32 vCPUs (AMD EPYC, Intel Xeon).", "a search for a fragment's poses with the learned potential PET-MAD (169 atoms): 2,943 s on 16 vCPUs (AMD EPYC).", "a search for a fragment's poses among spectators with the learned potential PET-MAD (177 atoms): 2,332 s on 16 vCPUs (Intel Xeon).", "r²SCAN+rVV10 single point on a slab in our DFT code, with a search for lower electronic states, 4 runs (158 to 177 atoms): 733 to 2,207 s each on 16 vCPUs (AMD EPYC, Intel Xeon).", "optB88-vdW single point on a slab in our DFT code, with a search for lower electronic states, 4 runs (158 to 177 atoms): 217 to 691 s each on 16 vCPUs (AMD EPYC, Intel Xeon).", "RPBE single point on a slab in our DFT code, with a search for lower electronic states, 4 runs (158 to 177 atoms): 166 to 486 s each on 16 vCPUs (AMD EPYC, Intel Xeon).", "rev-vdW-DF2 single point on a slab in our DFT code, with a search for lower electronic states, 2 runs (158 atoms): 92 to 134 s each on 16 vCPUs (AMD EPYC).", "rev-vdW-DF2 force constants of an adsorbate by finite differences in our DFT code, 4 runs (177 atoms): 1,719 to 5,886 s each on 16 vCPUs (AMD EPYC, Intel Xeon).", "rev-vdW-DF2 relaxation with a molecule's height held in our DFT code, with the learned potential PET-MAD choosing the steps, 2 runs (177 atoms): 1,364 to 1,370 s each on 16 vCPUs (AMD EPYC, Intel Xeon)."]}